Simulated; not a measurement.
{"formula": "K4SnO4", "space_group": "P-1", "property": "point defect", "of": {"defect": "V on Sn's site"}, "method": {"name": "DD-RSH-CAM supercell at one k-point, with the atoms held where r²SCAN left them after a search in PBEsol, and corrected for its size", "program": "Our DFT code for the hybrid's energies, with VASP 6.6.1 for the search and the defect's orbitals, our DFT code for the band gap and the permittivities, and pydefect 0.10.1 for the correction", "known_error": "Only four levels of V to Ni in semiconductors were checked, which were 0.5 eV from measured ones on average and up to 1.2. Those checks against measurement, and any on this hybrid's levels in the notes, took its energies from VASP, and weren't repeated with our DFT code's, which are used here."}, "notes": ["Charges from +1 to −1 were calculated, in a supercell of 54 atoms whose images lie 10.7 Å apart. There, at one mean-value k-point, away from Γ, VASP relaxed 13 defect structures with PBEsol, and then, with r²SCAN, the best at each charge that the defect held. A relaxation stops, often at its first step in the second functional, once it is predicted to gain under 4 meV more in the first or 8 meV in the second, and that gain is counted. One that runs out of steps may have up to 50 meV left. The size correction (after Kumagai and Oba) uses a static permittivity of 6.7 to 8.1 by axis.", "Where V has a partly filled d or f shell, its levels are less sure, since its structures and spins come from semilocal functionals, and a hybrid too can misplace such a shell.", "Only the nearest neighbours are listed, so longer bonds may be left out.", "In our tests on nine oxides of Zn, Cd or main-group metals, DD-RSH-CAM's gap was always wider than the measured one, by 0.7 eV on average. So this gap may be too wide, and levels may lie nearer one edge or both than is given.", "The remaining notes are on the crystal's structure and ground state.", "The gap in r²SCAN is typically 20 to 30% too narrow, by our tests."], "caution": "Some of these results are doubtful; see the notes after them.", "structure": {"cell": {"a": 6.502, "b": 6.516, "c": 9.736, "alpha": 71.77, "beta": 79.76, "gamma": 67.15}, "sites": [["K", "2i", 0.2224, 0.4604, 0.1157], ["K", "2i", 0.2417, 0.2622, 0.5258], ["K", "2i", 0.2573, 0.9129, 0.3314], ["K", "2i", 0.2746, 0.0112, 0.9409], ["Sn", "2i", 0.2785, 0.6549, 0.7467], ["O", "2i", 0.0327, 0.7964, 0.8787], ["O", "2i", 0.1324, 0.66, 0.585], ["O", "2i", 0.4641, 0.3419, 0.8544], ["O", "2i", 0.4679, 0.8468, 0.6921]], "relaxed_in": "r²SCAN", "starting_structure": "a measured one from the Crystallography Open Database"}, "values": {"host_band_gap_eV": 6.39, "stable_charges": [1, 0], "further_charges_may_be_stable": true, "transition_levels": [{"charges": "+1/0", "above_valence_band_eV": 4.68, "below_conduction_band_eV": 1.71}]}, "ground_state": {"method": "r²SCAN", "program": "our DFT code", "energy_above_hull_meV_per_atom": 0, "magnetic_order": "none"}, "notes_on_the_results": {"notes": ["VASP then ran DD-RSH-CAM on two of the defect's structures and on the perfect cell, with the atoms held. Those are the states that were stable in r²SCAN or might become so, with any other spin that lay lowest in PBEsol but that neither of the two could hold, and the hybrid hasn't tested any other charge. The valence-band top is the perfect cell's highest level, moved by r²SCAN's step from its k-point to the true top, and the gap of 6.4 eV is DD-RSH-CAM's by our DFT code. These values leave out spin–orbit coupling, which hardly changes the ground state's gap. DD-RSH-CAM's share of exact exchange falls from 100% at short range to 37% at long range, which is the inverse of the crystal's electronic permittivity, and is half way between at 0.4 Å. Our DFT code then ran each of VASP's DD-RSH-CAM supercells again, with its own PAW files, starting from VASP's spins, and sought no other spin. The hybrid's energies and forces, the potentials for its size corrections and the perfect cell's levels are all our DFT code's. VASP's runs give only the shapes and heights of the defect's orbitals, which decide whether a state counts, and the atoms' shares of the spin.", "As the Fermi level rises through the gap, the defect's charge goes from +1 to 0. (+1/0) lies 4.68 eV above the valence-band top and 1.71 eV below the conduction-band bottom. No negative state was found to be stable in the gap (but no starting structure put a second electron into the first one's distortion).", "Counting from the valence-band top, the study from r²SCAN's energies, in HSE06's gap of 4.0 eV, has (+1/0) at 3.01 eV. That puts (+1/0) 0.99 eV below HSE06's conduction-band bottom. That study's energy at a charge of 0 isn't plain r²SCAN's, whose self-interaction tends to spread a carrier. The trapped electron's energy is taken from its orbital, as calculated in the same structure without that carrier. That study's figures are by VASP.", "At a charge of +1, it has 4 O at 1.73 Å, where Sn had 4 O at 1.98 Å. At a charge of 0, with one unpaired electron and 98% of the atoms' spin on one V, it has 4 O at 1.81 Å, where Sn had 4 O at 1.98 Å.", "At a charge of +1, DD-RSH-CAM leaves a force of 1.2 eV/Å, net of any in the perfect cell, on an atom, so that state might gain up to some tenths of an eV by relaxing. With self-interaction taken out, the study in r²SCAN traps an electron 0.99 eV from the conduction-band bottom, at a charge of 0. Methods can differ by half an eV or more on such a carrier, even on one structure."]}, "run_times": {"this_property": ["Our DFT code, r²SCAN DFPT permittivity and Born charges with their ground state (18 atoms, 32 k-points, further k-points of its own for the field's response): 27 s on 16 vCPUs (Intel Xeon).", "Our DFT code, RPA@r²SCAN dielectric matrix at one q-point with its ground state (18 atoms, 4 k-points, 1,503 empty bands, 150 eV screening cutoff): 59 s on 16 vCPUs (AMD EPYC).", "Our DFT code, DD-RSH-CAM single point (18 atoms, 32 k-points): 3.1 min on 16 vCPUs (Intel Xeon).", "Our DFT code, DD-RSH-CAM's screened stand-in single point with band energies (18 atoms, 32 k-points, bands at 1 k-point): 3.6 min on 16 vCPUs (AMD EPYC).", "Our DFT code, r²SCAN single point (18 atoms, 32 k-points): 11 s on 4 vCPUs (AMD EPYC 9R14).", "Our DFT code, HSE06 single point with band energies (18 atoms, 32 k-points, bands at 1 k-point): 6.8 min on 16 vCPUs (AMD EPYC).", "Our DFT code, r²SCAN single point with band energies (18 atoms, 60 k-points, bands at 4 k-points): 9 s on 16 vCPUs (AMD EPYC).", "Our DFT code, r²SCAN DFPT Γ-point phonons, permittivity and Born charges with their ground state (18 atoms, 32 k-points, further k-points of its own for the field's response): 52 s on 16 vCPUs (AMD EPYC).", "pydefect, finite-size charge corrections, 16 runs: 2 to 4 s each on 4 vCPUs, summing to 38 s.", "Our DFT code, DD-RSH-CAM single point of a supercell, 3 runs (54 atoms, 1 k-point): from 3.4 min to 25 min (spin-polarised) on 4 vCPUs (Intel Xeon), summing to 35 min.", "Its runs, timed or not, include those on the perfect crystal, and the semilocal search for the defect's structures."]}}